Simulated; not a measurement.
{"formula": "Cu4CdZnSn2S8", "space_group": "P-42m", "property": "surface energy and band edges", "of": {"face": "(1 1 0)", "terminations": ["half a plane of Cu4S4, with CdZnSn2S4 at 1.94 Å beneath it as cut", "half a plane of Cu4S4, with CdZnSn2S4 at 1.94 Å beneath it as cut"]}, "method": {"name": "r²SCAN on a slab, with HSE06 for the band edges that are marked so", "program": "dft", "known_error": "In our tests on ten faces, ionisation energies were on average 0.4 eV off in HSE06 and 0.8 in r²SCAN, and up to 1.1 and 1.7 too low (MgO), and seven faces' affinities 0.3 and 0.4 eV off on average, and up to 0.9 and 1.2; the surface energy is untested."}, "notes": ["The band edges given are the crystal's own.", "The surface stress is rough: in our test on one face of a metal, it went from 0.8 to 1.9 N/m with the mesh and the thickness.", "The cut leaves half of one plane on each side, and a face that ends in a whole plane can have very different values.", "The cut breaks 4.7 Cu–S (2.30 Å), 2.4 Sn–S (2.44 Å), 1.2 Cd–S (2.52 Å) and 1.2 Zn–S (2.37 Å) bonds per nm², for the two new faces together.", "The slab's two sides end in the same planes, but their atoms may lie differently, so its energy and stress are their means, and any pair of numbers has one for each.", "The slab is bare and stoichiometric. A learned potential (PET-OMat) chose its cut and starting positions, from which r²SCAN relaxed it, with its middle held. A reconstruction may have been missed.", "The values leave out spin–orbit coupling.", "The remaining notes are on the crystal's structure and ground state.", "r²SCAN puts Cu's and Ag's filled d levels too high, so such a compound's gap is typically 0.6 to 1.1 eV too narrow, and can close."], "caution": "Some of these results are doubtful; see the notes after them.", "structure": {"cell": {"a": 5.488, "c": 10.894}, "sites": [["Cu", "4m", 0, 0.5, 0.256], ["Cd", "1a", 0, 0, 0], ["Zn", "1b", 0.5, 0.5, 0.5], ["Sn", "1c", 0, 0, 0.5], ["Sn", "1d", 0.5, 0.5, 0], ["S", "4n", 0.2569, 0.2569, 0.142], ["S", "4n", 0.2558, 0.2558, 0.6303]], "relaxed_in": "r²SCAN", "starting_structure": "a calculated one from the Materials Project", "slab": {"atoms": 80, "thickness_A": 19.4, "surface_cell": {"a": 7.76, "b": 10.89, "gamma": 90.0}}}, "values": {"mean_surface_energy_J_per_m2": 0.48, "ionisation_energy_eV": [5.4, 5.31], "electron_affinity_eV": [5.09, 5.0], "ionisation_energy_hse06_eV": [5.76, 5.69], "electron_affinity_hse06_eV": [4.62, 4.55], "work_function_eV": [5.48, 5.39], "mean_tensile_surface_stress_averaged_over_directions_N_per_m": 0.5, "outer_atoms_move_out_from_slab_middle_A": [{"S": {"least": -0.01, "greatest": 0.1}, "Cu": -0.53}, {"S": {"least": -0.12, "greatest": -0.01}, "Cu": -0.56}]}, "ground_state": {"method": "r²SCAN", "program": "dft", "energy_above_hull_meV_per_atom": 10, "magnetic_order": "none"}, "notes_on_the_results": {"notes": ["The slab has no gap, because its faces have states of their own or charge passes between them. Moments or a larger reconstruction could open a gap and lower the energy.", "HSE06 was run on a mesh that is coarse for a slab with no gap, so its band edges are less sure.", "Another cut of this face gives 0.53 J/m², as the mean of its two sides."]}, "run_times": {"this_property": ["The learned potential PET-OMat, first guess at the structure, which DFT may not use (16 atoms): 9 s on 4 vCPUs (AMD EPYC).", "The learned potential PET-OMat, screening and relaxations of candidate slabs, 3 runs (at most 128 atoms): from 81 s (1 face) to 8.0 min (13 faces) on 16 vCPUs (AMD EPYC), summing to 11 min.", "r²SCAN single point, 9 runs: from 16 s (16 atoms, 9 k-points, cell with vacuum) to 4.2 min (80 atoms, 12 k-points, cell with vacuum) on 4 vCPUs, summing to 15 min.", "r²SCAN single point, 22 runs: from 19 s (48 atoms, 6 k-points, cell with vacuum) to 12 min (160 atoms, 20 k-points, cell with vacuum) on 16 vCPUs, summing to 66 min.", "r²SCAN relaxation in a fixed cell, 3 runs (cell with vacuum): from 36 s (16 atoms, 25 k-points, 4 steps) to 3.5 min (32 atoms, 25 k-points, 5 steps) on 4 vCPUs (Intel Xeon 6975P-C), summing to 6.4 min.", "r²SCAN relaxation in a fixed cell (48 atoms, 20 k-points, cell with vacuum, 5 steps): 7 s on one H100 GPU.", "r²SCAN relaxation in a fixed cell, 10 runs (cell with vacuum): from 52 s (48 atoms, 9 k-points, 5 steps) to 17 min (160 atoms, 12 k-points, 9 steps) on 16 vCPUs (AMD EPYC), summing to 42 min.", "r²SCAN single point with band energies (32 atoms, 36 k-points, bands at 38 k-points, cell with vacuum): 42 s on 16 vCPUs (AMD EPYC 9R45).", "r²SCAN single point with band energies, 2 runs (16 atoms, bands at 1 k-point): 17 s (75 k-points) and 31 s (64 k-points) on 4 vCPUs.", "HSE06 single point with band energies (16 atoms, 75 k-points, bands at 4 k-points): 55 s on 16 vCPUs (AMD EPYC).", "HSE06 single point, 5 runs (cell with vacuum): from 25 s (16 atoms, 9 k-points) to 12 min (96 atoms, 4 k-points) on 16 vCPUs (AMD EPYC), summing to 28 min.", "Together these used 41 vCPU-hours and 7 s of an H100.", "These runs were for 5 cuts of its faces together."]}}